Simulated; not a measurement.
{"formula": "Pd3Pt2Au2", "space_group": "P-1", "property": "electric field gradients and quadrupole couplings", "method": {"name": "r²SCAN", "program": "our DFT code", "known_error": "These runs use our DFT code's usual PAW data, as the ground state did."}, "notes": ["The gradients are for atoms at rest. Vzz is the tensor's principal value of largest size. A coupling is the size of eQVzz/h, for the isotope's tabulated quadrupole moment Q (Stone, IAEA, INDC(NDS)-0833, 2021). A site's number counts its element's sites in the structure's order.", "Spin–orbit coupling is left out, which can move the gradients at and beside Pt and Au. In our tests it moved some heavy elements' by next to nothing, and Bi's in Bi₂Se₃ by over half.", "We haven't compared a gradient at Pt with measurement, so the known error doesn't cover it.", "The gradients are those of the magnetic state, whose order, uneven filling of the orbitals or slight distortion can give a site a gradient or an asymmetry that the structure's symmetry forbids. Where it makes a site's atoms differ, the largest is given. An NQR line leaves out the hyperfine field of that order, which would split it."], "caution": "Some of these results are doubtful; see the notes after them.", "values": {"sites": {"Pd1": {"Vzz_1e21_V_per_m2": -3.61, "asymmetry": 0.53, "isotope": "105Pd", "quadrupole_coupling_size_MHz": 57.6, "highest_NQR_line_MHz": 16.5}, "Pd2": {"Vzz_1e21_V_per_m2": -1.82, "asymmetry": 0.26, "isotope": "105Pd", "quadrupole_coupling_size_MHz": 29.0, "highest_NQR_line_MHz": 8.58}, "Pt": {"Vzz_1e21_V_per_m2": -3.36, "asymmetry": 0.26}, "Au": {"Vzz_1e21_V_per_m2": -1.81, "asymmetry": 0.25, "Vzz_axis": "at 50° to its shortest bond (to Pd)", "isotope": "197Au", "quadrupole_coupling_size_MHz": 24.0, "highest_NQR_line_MHz": 12.1}}}, "structure": {"cell": {"a": 4.838, "b": 4.866, "c": 4.912, "alpha": 99.59, "beta": 99.15, "gamma": 100.16}, "sites": [["Pd", "1a", 0, 0, 0], ["Pd", "2i", 0.4329, 0.8598, 0.7158], ["Pt", "2i", 0.2834, 0.5714, 0.134], ["Au", "2i", 0.1466, 0.2869, 0.5715]], "relaxed_in": "r²SCAN", "starting_structure": "a calculated one from the Alexandria database"}, "ground_state": {"method": "r²SCAN", "program": "our DFT code", "energy_above_hull_meV_per_atom": 63, "magnetic_order": "ferromagnetic", "kind_of_order_is_decided_in_this_method": false}, "notes_on_the_results": {"notes": ["By Löwdin's projections in our DFT code, Au's d orbitals hold 9.69 electrons, and dxy + dx²−y² − (dxz + dyz)/2 − dz² is +0.01, with z along the axis of Vzz. These counts move charge from anions to cations, so they compare only between sites with like neighbours, and to about 0.03 electron. A positive imbalance makes Vzz more positive, but uneven p orbitals, which aren't counted, often outweigh it.", "The gradient at Pd1, Pd2 and Pt is what is left of large parts that cancel. In our repeats of gradients over 0.3 × 10²¹ V/m² that passed our other checks, our DFT code's and VASP's sizes differed by over a quarter at 3 of 36 sites of Pd.", "The gradient at Au is less sure than the known error says. Those of linear gold(I) were 11 to 38% too small, and those of square-planar gold(III) up to 1.9 mm/s off, most of all where the measured one is near zero.", "At Pd1, Pd2 and Pt, a coarser mesh of k-points may change the gradient by up to a quarter, or by 0.04 × 10²¹ V/m² where it is small.", "The remaining notes are on the crystal's structure and ground state.", "The magnetic order is undecided, since the lowest states are too close to rank with confidence. DFT often gives a metal weak moments that the real one lacks, so this one's may not be real.", "The moments vanish in a run with spin–orbit coupling, so the magnetic order that is given may exist only without it."]}, "run_times": {"this_property": ["Our DFT code, r²SCAN single point with electric field gradients (7 atoms, 4,080 k-points, spin-polarised): 2.5 min on 60 vCPUs (Intel Xeon).", "Our DFT code, r²SCAN single point with electric field gradients on a coarser k-mesh as a check (7 atoms, 2,000 k-points, spin-polarised): 1.8 min on 16 vCPUs (Intel Xeon).", "Our DFT code, r²SCAN single point (7 atoms, 910 k-points, spin-polarised): 2.0 min on 16 vCPUs (AMD EPYC).", "Together these used 3.5 vCPU-hours."]}}